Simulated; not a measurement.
{"formula": "Hf11Co4Al9", "space_group": "Cmmm", "property": "relaxed structure and formation energy", "method": {"name": "r²SCAN", "program": "dft", "known_error": "On magnetic metals in our tests, it missed measured formation enthalpies by 0.08 eV per atom and volumes by 2% on average. Its competing phases and elements may have used any of our builds. Put on one zero, their energies agreed within 0.13 meV per atom in nine of ten, but about one magnetic run in fifty ended in another state."}, "notes": ["A learned potential took the relaxation's first steps, and DFT finished it. No distortion of lower symmetry was looked for, except any that an order of spins or orbitals brings, so the crystal may be unstable against one.", "The values with spin–orbit coupling rest on a further run, with no atom moved and the spins started along c. All the others leave it out.", "The hull is built from a list of measured and predicted phases of these elements, in the same method. Most of those were relaxed by a learned potential and then loosely by DFT, which in a few left the potential's cell as it was.", "In our tests the cohesive energies of 22 transition metals missed by 0.4 eV per atom on average, and a compound carries its elements' errors in proportion.", "The states at the Fermi level are averaged over about 0.1 eV.", "A label such as Hf1 counts that element's sites, in the structure's order.", "The formation energy is relative to hcp Hf, ferromagnetic fcc Co (lower in r²SCAN than its usual form) and fcc Al.", "Our list of phases has no other structure of this formula, so none was compared.", "r²SCAN puts the magnetic metals Cr, Fe and Co too low in energy beside many of their compounds, so one that has been made can seem unstable, most of all where that element is among its competing phases. In our tests, the formation energies of CoSb, Co₂P, Zr₂Co, HfCo₂, FeGe, FeSi and Cr₃Si lay about 0.1 to 0.2 eV per atom above measured ones, but those of Pt's alloys with Cr or Fe (CrPt₃, FePt, FePt₃ and Fe₃Pt) lay about as far below.", "r²SCAN can give a metal moments that are too large, or that the real one lacks, and can choose the wrong order."], "structure": {"cell": {"a": 13.184, "b": 19.953, "c": 3.177}, "sites": [["Hf", "2a", 0, 0, 0], ["Hf", "4g", 0.314, 0, 0], ["Hf", "4i", 0, 0.1577, 0], ["Hf", "4i", 0, 0.3772, 0], ["Hf", "8p", 0.2366, 0.1738, 0], ["Co", "8q", 0.1561, 0.3975, 0.5], ["Al", "2c", 0.5, 0, 0.5], ["Al", "8q", 0.1028, 0.2657, 0.5], ["Al", "8q", 0.1477, 0.0703, 0.5]], "relaxed_in": "r²SCAN", "before_relaxation": {"source": "a calculated one from the Alexandria database", "space_group": "Cmmm", "cell": {"a": 13.176, "b": 19.937, "c": 3.219}, "sites": [["Hf", "2a", 0, 0, 0], ["Hf", "4g", 0.3155, 0, 0], ["Hf", "4i", 0, 0.1571, 0], ["Hf", "4i", 0, 0.3779, 0], ["Hf", "8p", 0.2384, 0.1729, 0], ["Co", "8q", 0.1563, 0.3971, 0.5], ["Al", "2c", 0.5, 0, 0.5], ["Al", "8q", 0.103, 0.2651, 0.5], ["Al", "8q", 0.1478, 0.0703, 0.5]]}}, "values": {"formation_energy_eV_per_atom": -0.455, "energy_above_hull_meV_per_atom": 29, "cohesive_energy_eV_per_atom": 5.51, "band_gap_eV": 0.0, "states_at_fermi_level_per_eV_per_atom": 0.4, "unenhanced_sommerfeld_coefficient_mJ_per_K2_per_mol_of_atoms": 0.94, "density_g_per_cm3": 9.7, "volume_Å3_per_atom": 17.41, "magnetic_order": "antiferromagnetic", "kind_of_order_is_decided_in_this_method": true, "net_moment_μB_per_formula_unit": 0.0, "formation_energy_with_spin_orbit_eV_per_atom": -0.458, "band_gap_with_spin_orbit_eV": 0.0, "states_at_fermi_level_with_spin_orbit_per_eV_per_atom": 0.4, "dimensions_of_bonding": 3, "is_polar": false, "nearest_neighbours_Å": {"Hf–Co": 2.56, "Co–Al": 2.66, "Al–Al": 2.71, "Hf–Al": 2.86}, "neighbours": {"Hf1": "8 Al at 2.88 Å and 4 Hf (2 at 3.15 and 2 at 3.18 Å) [cuboctahedron]", "Hf2 and Hf4": "4 Co at 2.62 to 2.63 Å, 6 Al at 2.92 to 3.05 Å and 4 Hf at 3.18 to 3.47 Å", "Hf3": "8 Al (4 at 3.00 and 4 at 3.06 Å) and 5 Hf (2 at 3.14, 1 at 3.15 and 2 at 3.18 Å)", "Hf5": "2 Co at 2.56 Å (77° apart), 6 Al (2 at 2.86, 2 at 2.91 and 2 at 3.00 Å) and 4 Hf (1 at 3.06, 1 at 3.14 and 2 at 3.18 Å)", "Co": "6 Hf (2 at 2.56, 2 at 2.62 and 2 at 2.63 Å) and 3 Al (1 at 2.66, 1 at 2.72 and 1 at 2.90 Å)", "Al1": "4 Co at 2.90 Å, 8 Hf at 2.92 Å and 2 Al at 3.18 Å", "Al2": "3 Al (1 at 2.71 and 2 at 3.18 Å), 1 Co at 2.72 Å and 8 Hf (2 at 2.91, 4 at 3.00 and 2 at 3.05 Å) [anticuboctahedron]", "Al3": "1 Co at 2.66 Å, 3 Al (1 at 2.80 and 2 at 3.18 Å) and 8 Hf at 2.86 to 3.06 Å [anticuboctahedron]"}, "shortest_distances_of_other_pairs_Å": {"Co–Co": 3.18}, "lowest_mixture_of_other_formulas": [{"formula": "Hf4Al3", "space_group": "P6/mmm", "share_of_atoms": 0.613, "formation_energy_eV_per_atom": -0.446, "structure_is_from": "the Materials Project"}, {"formula": "Co2HfAl", "space_group": "Fm-3m", "share_of_atoms": 0.333, "formation_energy_eV_per_atom": -0.554, "structure_is_from": "the Materials Project"}, {"formula": "Hf6Al7", "space_group": "R-3m", "share_of_atoms": 0.054, "formation_energy_eV_per_atom": -0.489, "structure_is_from": "Alexandria"}], "energy_above_that_mixture_meV_per_atom": 29}, "notes_on_the_results": {"notes": ["The relaxed crystal is itself among the listed phases, one from Alexandria."]}, "run_times": {"relaxation_and_ground_state": ["The learned potential PET-OMat, first guess at the structure, which DFT may not use (24 atoms): 9 s on 4 vCPUs (Intel Xeon).", "r²SCAN single point, 2 runs (24 atoms, 24 k-points, spin-polarised): 82 s each on 4 vCPUs (Intel Xeon).", "r²SCAN single point, 22 runs: from 16 s (24 atoms, 96 k-points, light settings) to 3.6 min (24 atoms, 108 k-points, spin-polarised, light settings) on 16 vCPUs, summing to 27 min.", "r²SCAN relaxation, 3 runs (24 atoms, 108 k-points): from 45 s (6 steps) to 1.8 min (spin-polarised, 5 steps) on 16 vCPUs (Intel Xeon), summing to 3.9 min.", "r²SCAN single point with band energies (24 atoms, 216 k-points, bands at 154 k-points, spin-polarised): 3.2 min on 16 vCPUs (Intel Xeon).", "r²SCAN single point with density of states (24 atoms, 81 k-points, 648-point k-mesh for the density of states, spin-polarised): 2.0 min on 16 vCPUs (Intel Xeon).", "r²SCAN+SOC single point with density of states (24 atoms, 81 k-points, 648-point k-mesh for the density of states): 6.3 min on 16 vCPUs (Intel Xeon).", "Together these used 11 vCPU-hours."]}}